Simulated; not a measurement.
{"formula": "MgPt3(SO4)6", "space_group": "R3", "property": "band gap", "method": {"name": "HSE06, without phonons or spin–orbit coupling", "program": "dft", "known_error": "In our one test on a magnet of a 4d or 5d metal HSE06's gap was about 2 eV wider than the measured one, and in 44 magnetic insulators of 3d metals it missed by 0.7 eV on average."}, "notes": ["The least direct gap is taken within one spin.", "HSE06's band edges were sought on its k-mesh, at points where the ground state's bands lie at or near their edges, and where its own levels pointed to a narrower gap. So a place that symmetry doesn't fix is usually taken from those bands, and is only rough.", "Spin–orbit coupling, which is left out, may change this gap.", "Coordinates of k are in the reciprocal axes of the conventional cell.", "The remaining notes are on the crystal's structure and ground state.", "The magnetic orders were compared without spin–orbit coupling, which is strong on Pt, and can change which is lowest.", "r²SCAN can choose the wrong magnetic order, or give one to a crystal that really has none."], "caution": "The crystal's structure or ground state is in some doubt; see the notes after the results.", "structure": {"cell": {"a": 8.155, "c": 22.857}, "sites": [["Mg", "3a", 0, 0, 0.0006], ["Pt", "3a", 0, 0, 0.2002], ["Pt", "3a", 0, 0, 0.5154], ["Pt", "3a", 0, 0, 0.7141], ["S", "9b", 0.0312, 0.3636, 0.2716], ["S", "9b", 0.0318, 0.653, 0.7766], ["O", "9b", 0.0285, 0.8113, 0.056], ["O", "9b", 0.059, 0.2196, 0.9413], ["O", "9b", 0.1006, 0.2416, 0.5611], ["O", "9b", 0.1013, 0.5342, 0.9184], ["O", "9b", 0.1204, 0.433, 0.328], ["O", "9b", 0.1596, 0.7335, 0.4396], ["O", "9b", 0.1837, 0.7585, 0.8229], ["O", "9b", 0.2143, 0.7799, 0.1296]], "relaxed_in": "r²SCAN", "starting_structure": "a guess, made by putting other elements into another crystal's structure, and relaxing or resizing it with learned potentials"}, "values": {"band_gap_eV": 2.15, "gap_type": "indirect, but nearly direct", "valence_top_at": "zone-boundary point k = (0.5, 0, 0.5)", "conduction_bottom_at": "near k = (0.4, 0.27, 0.13)", "least_direct_gap_eV": 2.17, "least_direct_gap_at": "zone-boundary point k = (0.5, 0, 0.5)", "band_gap_with_spin_orbit_eV": null}, "ground_state": {"method": "r²SCAN", "program": "dft", "energy_above_hull_meV_per_atom": 16, "band_gap_eV": 1.09, "band_gap_with_spin_orbit_eV": 0.87, "magnetic_order": "ferromagnetic", "kind_of_order_is_decided_in_this_method": false}, "notes_on_the_results": {"notes": ["At their nearest, the two edges' k-points lie 0.23 Å⁻¹ apart.", "Both edges belong to the majority spin.", "HSE06 with spin–orbit coupling isn't set up here for magnets. The change that the coupling makes in r²SCAN would leave a gap of 1.93 eV, but what it does to this partly filled shell there needn't hold in HSE06.", "The remaining notes are on the crystal's structure and ground state.", "The magnetic order is undecided, since the lowest states are too close to rank with confidence. The spins lie 8.2 Å or more apart and hardly couple, so they would be paramagnetic at all but the lowest temperatures."]}, "run_times": {"this_property": ["HSE06 single point with band energies (34 atoms, 16 k-points, bands at 4 k-points, spin-polarised): 2.0 min on 16 vCPUs (AMD EPYC)."]}}